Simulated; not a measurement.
{"formula": "Ba4La2Cu2O9", "space_group": "P-4n2", "property": "electric field gradients and quadrupole couplings", "method": {"name": "r²SCAN+U (U = 3 eV on Cu)", "program": "dft", "known_error": "In our tests on 74 crystals, none a known magnet or with a U, 83 quadrupole couplings lay typically 10% from the measured ones, but small ones can be far off, and in four salts with nearly degenerate d orbitals Fe's Mössbauer splittings were mostly 1.6 to 3 times too large."}, "notes": ["The gradients are for atoms at rest. Vzz is the tensor's principal value of largest size. A coupling is the size of eQVzz/h, for the isotope's tabulated quadrupole moment Q (Stone, IAEA, INDC(NDS)-0833, 2021). A site's number counts its element's sites in the structure's order.", "The gradients are those of the magnetic state, whose order, uneven filling of the orbitals or slight distortion can give a site a gradient or an asymmetry that the structure's symmetry forbids. Where it makes a site's atoms differ, the largest is given. An NQR line leaves out the hyperfine field of that order, which would split it.", "The remaining notes are on the crystal's structure and ground state.", "In our tests on ten oxides and oxychlorides of divalent Cu, the gap in r²SCAN with a U missed measured ones by 0.4 eV on average, and was from 1.0 too narrow to 0.4 too wide.", "r²SCAN+U can choose the wrong magnetic order, or give one to a crystal that really has none."], "caution": "The crystal's structure or ground state is in some doubt; see the notes after the results.", "values": {"sites": {"Ba": {"Vzz_1e21_V_per_m2": -13.4, "asymmetry": 0.72, "isotope": "137Ba", "quadrupole_coupling_size_MHz": 76.4, "highest_NQR_line_MHz": 41.3}, "La": {"Vzz_1e21_V_per_m2": -6.63, "asymmetry": 0.11, "isotope": "139La", "quadrupole_coupling_size_MHz": 33.0, "highest_NQR_line_MHz": 7.07}, "Cu": {"Vzz_1e21_V_per_m2": -8.85, "asymmetry": 0.07, "Vzz_axis": "at right angles to c", "isotope": "63Cu", "quadrupole_coupling_size_MHz": 47.1, "highest_NQR_line_MHz": 23.5}, "O1": {"Vzz_1e21_V_per_m2": 3.09, "asymmetry": 0.0, "isotope": "17O", "quadrupole_coupling_size_MHz": 1.91, "highest_NQR_line_MHz": 0.574}, "O2": {"Vzz_1e21_V_per_m2": 0.58, "asymmetry": 0.1, "isotope": "17O", "quadrupole_coupling_size_MHz": 0.359, "highest_NQR_line_MHz": 0.108}, "O3": {"Vzz_1e21_V_per_m2": 10.4, "asymmetry": 0.28, "isotope": "17O", "quadrupole_coupling_size_MHz": 6.41, "highest_NQR_line_MHz": 1.89}, "O4": {"Vzz_1e21_V_per_m2": 5.75, "asymmetry": 0.21, "isotope": "17O", "quadrupole_coupling_size_MHz": 3.56, "highest_NQR_line_MHz": 1.06}}}, "structure": {"cell": {"a": 12.037, "c": 3.909}, "sites": [["Ba", "8i", 0.1108, 0.1703, 0.7576], ["La", "4f", 0.3877, 0.1123, 0.25], ["Cu", "4f", 0.1061, 0.3939, 0.25], ["O", "2a", 0, 0, 0], ["O", "4f", 0.2515, 0.2485, 0.25], ["O", "4g", 0.405, 0.905, 0.25], ["O", "8i", 0.022, 0.7138, 0.2508]], "relaxed_in": "r²SCAN+U (U = 3 eV on Cu)", "starting_structure": "a guess, made by putting other elements into another crystal's structure, and relaxing or resizing it with learned potentials"}, "ground_state": {"method": "r²SCAN+U", "program": "dft", "energy_above_hull_meV_per_atom": 0, "magnetic_order": "antiferromagnetic"}, "notes_on_the_results": {"notes": ["Among the atoms of Cu, Vzz lies along 2 different directions.", "By Löwdin's projections, Cu's d orbitals hold 9.35 electrons, and dxy + dx²−y² − (dxz + dyz)/2 − dz² is −0.52, with z along the axis of Vzz. These counts move charge from anions to cations, so they compare only between sites with like neighbours, and to about 0.03 electron. A positive imbalance makes Vzz more positive, but uneven p orbitals, which aren't counted, often outweigh it.", "The remaining notes are on the crystal's structure and ground state.", "The electrons with a U may settle in several states, and this is the lowest that a search found in this cell."]}, "run_times": {"this_property": ["r²SCAN+U single point with electric field gradients (68 atoms, 45 k-points, spin-polarised): 5.0 min on 16 vCPUs (AMD EPYC).", "r²SCAN+U single point (68 atoms, 45 k-points, spin-polarised): 9.9 min on 16 vCPUs (AMD EPYC).", "Together these used 4.0 vCPU-hours."]}}